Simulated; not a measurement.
{"formula": "MgV2O4", "space_group": "Cm", "property": "phonon spectrum", "method": {"name": "harmonic phonons by finite displacements in r²SCAN+U", "program": "The DFT code for the forces and phonopy 4.13 for the interpolation, with our own scripts for the force constants and sums", "known_error": "In our tests of r²SCAN on magnetic insulators, mostly with a U, the highest optical frequency at Γ, without any longitudinal shift, was typically 1% from the measured one and at worst 35% (17 crystals), and the entropy, which lacks the spins' part, up to 22% too low (4)."}, "notes": ["The force constants are from frozen waves at 6 distinct wavevectors, on a superlattice that is at least 11 Å across.", "The LO–TO splitting is from Born charges and ε∞ found by perturbation theory with PBEsol+U, on the crystal as relaxed in PBEsol+U, with a U of 2.4 eV on V, so the longitudinal modes and the highest frequency are less sure than the rest.", "The optical frequencies at Γ are without the shift of the longitudinal modes.", "The sums over the modes are given whether or not the crystal survives to each temperature, and leave out anharmonicity, thermal expansion and the spins' part.", "An instability between the calculated wavevectors could be missed, as could a weak one to a uniform strain.", "The Debye temperature is that of a Debye spectrum with the same mean frequency, and can lie far from the usual one, which rests on the sound waves.", "The dispersion's lines are in the reciprocal axes of the conventional cell, and run from Γ up to the wave that doubles the primitive cell. A point with * is interpolated, which is least sure for the lowest branches, and can make a real mode imaginary. At ζ = 0 the longitudinal modes have their shift for that direction.", "Wavevectors q are in the reciprocal axes of the conventional cell.", "The remaining notes are on the crystal's structure and ground state.", "In our tests on oxides, the gap in r²SCAN with a U missed measured ones by 0.5 eV on average, and was about as often too wide as too narrow.", "r²SCAN+U can choose the wrong magnetic order, or give one to a crystal that really has none.", "With a U, an order of the d orbitals can distort a crystal far more than it really does."], "caution": "Some of these results are doubtful; see the notes after them.", "values": {"has_imaginary_modes": false, "highest_frequency_cm-1": 726, "optical_frequencies_at_gamma_cm-1": [156, 184, 189, 194, 201, 212, 220, 255, 262, 279, 286, 290, 341, 351, 370, 372, 387, 396, 396, 403, 420, 421, 435, 435, 440, 469, 479, 480, 492, 508, 509, 552, 555, 573, 594, 604, 625, 640, 685], "highest_longitudinal_frequency_at_gamma_cm-1": 723, "frequencies_at_zone_boundary_cm-1": {"q = (1, 0, 1/2)": [100, 115, 122, 148, 168, 177, 204, 226, 229, 247, 249, 264, 300, 305, 318, 337, 347, 369, 377, 380, 387, 393, 395, 406, 411, 429, 432, 442, 474, 480, 495, 495, 505, 546, 548, 549, 590, 595, 630, 651, 678, 693], "q = (0, 0, 1/2)": [105, 105, 162, 170, 186, 195, 207, 210, 231, 244, 250, 256, 310, 329, 331, 347, 352, 357, 368, 369, 388, 388, 399, 400, 423, 427, 432, 441, 465, 470, 482, 508, 508, 521, 553, 570, 596, 598, 612, 633, 692, 726], "q = (1/2, 1/2, 0)": [108, 116, 138, 150, 181, 199, 224, 232, 244, 251, 267, 294, 301, 312, 321, 324, 353, 361, 372, 381, 387, 393, 397, 402, 414, 420, 429, 438, 467, 486, 498, 504, 514, 539, 546, 559, 586, 610, 625, 639, 687, 690], "q = (1/2, 1/2, 1/2)": [141, 144, 151, 154, 210, 222, 232, 240, 244, 254, 263, 264, 299, 312, 320, 335, 340, 360, 370, 381, 386, 394, 400, 409, 418, 430, 436, 437, 442, 449, 514, 520, 525, 539, 551, 567, 590, 607, 637, 644, 650, 682], "q = (1, 0, 0)": [141, 142, 149, 153, 166, 212, 218, 226, 232, 250, 258, 261, 284, 300, 315, 343, 357, 361, 364, 373, 377, 386, 396, 405, 417, 425, 430, 440, 442, 452, 507, 515, 525, 539, 557, 560, 589, 591, 637, 654, 665, 682]}, "dispersion_cm-1": {"(ζ, 0, 0)": {"ζ = 0": [0, 0, 0, 156, 184, 189, 194, 201, 213, 224, 255, 264, 280, 286, 290, 341, 351, 370, 372, 392, 396, 398, 403, 420, 421, 435, 439, 469, 478, 480, 491, 495, 509, 515, 555, 555, 593, 604, 620, 638, 684, 695], "ζ = 1/2*": [85, 86, 145, 150, 175, 189, 208, 208, 225, 236, 249, 255, 275, 285, 327, 349, 350, 372, 377, 381, 384, 389, 403, 412, 421, 427, 430, 438, 463, 472, 504, 506, 507, 528, 556, 557, 592, 601, 631, 640, 681, 689], "ζ = 1": [141, 142, 149, 153, 166, 212, 218, 226, 232, 250, 258, 261, 284, 300, 315, 343, 357, 361, 364, 373, 377, 386, 396, 405, 417, 425, 430, 440, 442, 452, 507, 515, 525, 539, 557, 560, 589, 591, 637, 654, 665, 682]}, "(0, ζ, 0)": {"ζ = 0": [0, 0, 0, 163, 184, 189, 194, 204, 212, 220, 258, 262, 279, 287, 289, 341, 351, 370, 373, 387, 396, 396, 410, 421, 435, 435, 439, 469, 472, 479, 492, 504, 509, 509, 552, 573, 594, 596, 625, 640, 684, 695], "ζ = 1/2*": [102, 123, 160, 174, 187, 192, 200, 225, 232, 248, 252, 288, 308, 321, 332, 341, 348, 350, 366, 375, 384, 392, 399, 408, 414, 429, 430, 440, 464, 470, 504, 512, 516, 533, 550, 565, 588, 605, 633, 641, 675, 692], "ζ = 1": [141, 142, 149, 153, 166, 212, 218, 226, 232, 250, 258, 261, 284, 300, 315, 343, 357, 361, 364, 373, 377, 386, 396, 405, 417, 425, 430, 440, 442, 452, 507, 515, 525, 539, 557, 560, 589, 591, 637, 654, 665, 682]}, "(0, 0, ζ)": {"ζ = 0": [0, 0, 0, 156, 184, 190, 194, 201, 214, 225, 255, 262, 281, 286, 289, 341, 351, 370, 372, 387, 396, 403, 406, 420, 432, 435, 439, 469, 476, 480, 485, 492, 509, 509, 555, 569, 580, 604, 624, 635, 680, 723], "ζ = 1/4*": [68, 68, 144, 170, 187, 191, 192, 213, 222, 233, 234, 247, 284, 306, 308, 355, 361, 370, 373, 386, 390, 394, 398, 420, 423, 432, 439, 444, 469, 470, 481, 507, 508, 512, 554, 570, 591, 600, 619, 634, 686, 724], "ζ = 1/2": [105, 105, 162, 170, 186, 195, 207, 210, 231, 244, 250, 256, 310, 329, 331, 347, 352, 357, 368, 369, 388, 388, 399, 400, 423, 427, 432, 441, 465, 470, 482, 508, 508, 521, 553, 570, 596, 598, 612, 633, 692, 726]}}, "density_of_states": {"bin_width_cm-1": 40, "percent_of_modes": [0, 1, 2, 4, 7, 9, 6, 6, 7, 13, 12, 6, 7, 6, 5, 5, 3, 3, 0]}, "mean_frequency_cm-1": 388, "mean_frequency_by_element_cm-1": {"Mg": 350, "V": 288, "O": 448}, "debye_temperature_of_the_mean_frequency_K": 745, "widest_gap_cm-1": 0, "zero_point_energy_meV_per_atom": 72.2, "vibrational_free_energy_meV_per_atom": {"50 K": 72, "100 K": 72, "200 K": 66, "298 K": 53, "600 K": -20, "1000 K": -172}, "vibrational_entropy_J_per_K_mol_atoms": {"50 K": 0.4, "100 K": 2.4, "200 K": 9.0, "298 K": 15.4, "600 K": 30.2, "1000 K": 42.3}, "isochoric_heat_capacity_J_per_K_mol_atoms": {"50 K": 1.2, "100 K": 5.4, "200 K": 13.8, "298 K": 18.5, "600 K": 23.0, "1000 K": 24.2}, "isochoric_specific_heat_at_298_K_J_per_g_K": 0.68, "mean_on_site_force_constant_N_per_m": {"Mg": 197, "V": 304, "O": 209}, "rms_displacement_along_one_axis_at_298_K_Å": {"Mg": 0.071, "V": 0.064, "O": 0.074}, "rms_displacement_along_one_axis_at_0_K_Å": {"Mg": 0.048, "V": 0.038, "O": 0.053}, "rms_displacement_by_axis_at_298_K_Å": {"Mg": {"a": 0.073, "b": 0.073, "c": 0.068}, "V": {"a": 0.063, "b": 0.064, "c": 0.063}, "O": {"a": 0.074, "b": 0.073, "c": 0.071}}}, "structure": {"cell": {"a": 10.288, "b": 5.924, "c": 5.953, "beta": 124.63}, "sites": [["Mg", "2a", 0, 0, 0], ["Mg", "2a", 0.3761, 0, 0.1272], ["V", "2a", 0.0006, 0, 0.4926], ["V", "2a", 0.6218, 0, 0.8655], ["V", "4b", 0.2474, 0.2461, 0.4946], ["O", "2a", 0.243, 0, 0.2673], ["O", "2a", 0.2435, 0, 0.7252], ["O", "2a", 0.7518, 0, 0.2578], ["O", "2a", 0.7535, 0, 0.73], ["O", "4b", 0.0106, 0.2313, 0.2664], ["O", "4b", 0.4907, 0.2645, 0.7328]], "relaxed_in": "r²SCAN+U (U = 1 eV on V)", "starting_structure": "a calculated one from the Alexandria database"}, "ground_state": {"method": "r²SCAN+U", "program": "dft", "energy_above_hull_meV_per_atom": 38, "magnetic_order": "antiferromagnetic"}, "notes_on_the_results": {"notes": ["The zone's boundary is listed only where a wave doubles the cell. The softest mode there has 54% of its kinetic energy on V and 41% on O.", "The spectrum has no gap wider than 6 cm⁻¹.", "The forces are those of its calculated antiferromagnetic order at 0 K.", "Its d or f orbitals are ordered, and how its modes split depends on which of their states the search found.", "The remaining notes are on the crystal's structure and ground state.", "The crystal's structure is within 0.1 Å of space group R3m.", "The crystal's relaxation began in space group R3m with 14 atoms in the primitive cell, and didn't keep that symmetry.", "The crystal lies 38 meV per atom above another structure of this formula, one from the Materials Project in space group I4_1/a."]}, "run_times": {"this_property": ["r²SCAN+U single point, 210 runs (spin-polarised): from 47 s (28 atoms, 96 k-points) to 3.7 min (56 atoms, 48 k-points) on 16 vCPUs (AMD EPYC), summing to 6.9 h.", "PBEsol+U single point, 2 runs (28 atoms, 32 k-points, spin-polarised): 21 to 31 s each on 4 vCPUs (AMD EPYC).", "PBEsol+U single point (28 atoms, 147 k-points, spin-polarised): 31 s on 16 vCPUs (AMD EPYC).", "PBEsol+U search for the lowest filling of the orbitals (28 atoms, 15 k-points, spin-polarised, light settings): 1.8 min on 4 vCPUs (AMD EPYC).", "PBEsol+U relaxation (28 atoms, 32 k-points, spin-polarised, 6 steps): 21 s on 16 vCPUs (AMD EPYC).", "PBEsol+U single point with band energies, 2 runs (28 atoms, 147 k-points, spin-polarised): 34 s (bands at 15 k-points) and 57 s (bands at 79 k-points) on 16 vCPUs (AMD EPYC).", "PBEsol+U DFPT permittivity and Born charges with their ground state (28 atoms, 81 k-points, 160-point k-mesh for the field's response in a reduced basis, spin-polarised): 6.3 min on 32 vCPUs (Intel Xeon).", "phonopy, phonon spectrum and thermal properties from given force constants (14 atoms): 10 s on 4 vCPUs (AMD EPYC).", "phonopy, phonon density of states from given force constants (14 atoms): 5 s on 4 vCPUs (AMD EPYC).", "phonopy, phonon dispersion from given force constants (14 atoms): 2 s on 4 vCPUs (AMD EPYC).", "Together these used 115 vCPU-hours."]}}